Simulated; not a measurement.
{"fragment": "cyclo[CH(Si)CHCHCHCH]", "formula": "SiC5H5", "face": "ZrSi₂(021)", "about": "Part of a network of reactions for the thermal atomic layer deposition of ZrSi2 on itself. The slab was cut from the crystal at rev-vdW-DF2's lattice (a = 3.698, b = 14.789, c = 3.674 Å), and is 8.9 Å thick, with its lowest 56% of atoms held and Si outermost. In rev-vdW-DF2 it had the lowest surface energy, by only 2.8%, of 36 endings of 9 low-index faces that aren't polar, each in its smallest cell, at chemical potentials midway between those of the film's equilibria with its two neighbouring solids. In rev-vdW-DF2's tests of this slab with Cl, CO and an adatom, a finer k-mesh than the energies' moved an energy of adsorption by up to 0.02 eV (1.3%), a wider cell (where the site was the same) by 0.03 eV (2.3%), and more held layers by 0.10 eV (7.1%), where the percentages are of those energies' mean size. By rev-vdW-DF2's static energies this ending would take up more Si even at the film's Si-poor limit, so a lone fragment here binds to a face that would probably be partly covered.", "method": "Plane-wave PAW DFT. rev-vdW-DF2 made the structures and vibrations, from starts that learned potentials proposed, and r²SCAN+rVV10, optB88-vdW and RPBE are single points on those structures. optB88-vdW is close kin to rev-vdW-DF2, so their agreement shows little, and RPBE has no dispersion, so it binds large fragments too weakly. A star marks what is adsorbed. Each fragment is alone in its cell on a clean face, where a film that grows is crowded and rough. Energies are electronic, with no zero-point energy unless they say so. The slab is Zr18Si36, with its lowest 30 atoms held, in a cell of 0.92 nm² by 27.5 Å, with a dipole correction. Its k-mesh is 2×2 shifted for structures and 3×3 for energies, which are extrapolated from a Gaussian smearing of 0.2 eV. Each energy had a search for lower electronic states. rev-vdW-DF2's also tested for a magnet, and the other methods have spin only where it found one. Free molecules and solids were relaxed in rev-vdW-DF2 too, in cells and meshes of their own, and each method has one cutoff for them and the slab. Atoms count as bonded within 1.22 times the sum of their covalent radii plus 0.1 Å, and hollows of different stacking aren't told apart. Wavenumbers are with the slab held still, so by the reduced mass the stretch of a bond to one of its atoms is too low, by up to about half where that atom is much the lighter.", "search": "The learned potential PET-MAD relaxed 112 starts, which were made by docking it at random sites. It then tried 96 changes to the lowest. Another learned potential relaxed 144 more starts. DFT relaxed 5 of the proposed structures.", "known_errors": ["Against 9 binding energies of H, O and small molecules on Ru, Rh and Ir, derived from measurements, the mean absolute error was 0.33 eV (29% of the mean size) in rev-vdW-DF2, 0.49 (43%) in r²SCAN+rVV10, 0.33 (29%) in optB88-vdW and 0.29 (25%) in RPBE. In rev-vdW-DF2, all of them were too strong. RPBE's error is mostly that of NH₃ and two alkanes, which it binds too weakly or not at all. In rev-vdW-DF2, 7 differences between them of over 0.2 eV (0.61 on average) were 25% off, and 100% had the right sign. So rev-vdW-DF2 missed our pass mark (0.2 eV and 25%, with differences under 50% off and 85% right in sign). Trends between faces are barely tested. No measured case had a halogen, a precursor or a large ligand, or was on Mo or a compound.", "A random 75 early fragments were searched again, about three times as hard and from another seed. In rev-vdW-DF2 that found a state over 0.1 eV lower (3% of a mean formation energy) in 6 of them, by at most 0.8 eV. The larger ones among them had had about 50 to 65 starts on PET-MAD, where later ones have 112."], "first_starts_that_became_something_else_on_PET-MAD": {"[CH]1[CH][CH]2[Si][CH]2[CH]1*": 15, "[CH]1[CH]2[CH]3[CH]4[CH]1[Si]234*": 5, "[CH]1[CH][CH]2[CH]3[CH]1[Si]23*": 5, "[CH]12[CH]3[CH]4[CH]5[CH]1[Si]2345*": 4, "others": 4}, "formation_energy_eV": {"reaction": "SiH4(g) + 5 CH4(g) → cyclo[CH(Si)CHCHCHCH]* + 9.5 H2(g)", "rev-vdW-DF2": 4.77, "r²SCAN+rVV10": 5.51, "optB88-vdW": 4.87, "RPBE": 6.22, "range": "1.45 eV, 27% of their mean size (0.74 eV without RPBE)", "signs": "agree"}, "in_rev-vdW-DF2": {"bonded": "Si to 3 Si and 2 Zr", "bonds_to_the_slab_Å": {"Si1–Si(s)": [2.4, 2.42, 2.72], "Si1–Zr(s)": [2.9, 2.93]}, "own_bonds_Å": {"Si1–C2": 1.99, "C2–C4": 1.48, "C4–C6": 1.38, "C6–C8": 1.44, "C2–C10": 1.47, "C8–C10": 1.38}, "bader_charge_e": -0.18, "bader_charges_e": {"Si1": 0.36, "C2": -0.53, "C4": -0.09, "C6": -0.04, "C8": -0.04, "C10": -0.06}, "work_function_eV": {"clean": 4.95, "with_it": 4.42}, "d_band_centre_of_the_bonded_atoms_when_clean_eV": 1.31, "largest_move_of_a_slab_atom_Å": 0.17, "wavenumbers_cm-1": "47 60 69 103 149 192 220 282 414 562 639 717 746 808 810 855 880 904 957 974 1033 1068 1099 1223 1281 1376 1404 1501 3038 3112 3121 3132 3138", "poses_and_their_eV_above_it_on_the_structures_mesh": [["Si to 3 Si and 2 Zr", 0.0], ["Si to 3 Si and 2 Zr", 0.04], ["Si to 2 Si and 2 Zr", 0.09], ["Si to 2 Si and 2 Zr", 0.16]], "structure_Å": "Si1 0.00 0.00 0.59; C2 -0.31 -0.19 2.55; H3 0.01 0.76 3.02; C4 -1.73 -0.58 2.52; H5 -2.56 0.12 2.42; C6 -1.80 -1.95 2.61; H7 -2.71 -2.55 2.55; C8 -0.47 -2.48 2.78; H9 -0.22 -3.54 2.86; C10 0.43 -1.44 2.80; H11 1.51 -1.51 2.89; Si(s) 0.31 -0.18 -2.10; Zr(s) -0.30 2.38 -1.09; Zr(s) -2.30 -0.60 -1.07; Si(s) -0.03 -2.14 -0.50; Si(s) 1.99 0.87 -0.46"}, "run_times": ["a search for a fragment's poses with the learned potential PET-MAD (65 atoms): 622 s on 16 vCPUs (Intel Xeon).", "relaxations with a learned potential, and not DFT (65 atoms): 22 s on one shared H100.", "rev-vdW-DF2 relaxation of a slab, 6 runs (54 to 65 atoms): 18 to 476 s each on 16 vCPUs (AMD EPYC, Intel Xeon).", "rev-vdW-DF2 single point on a slab, with a search for lower electronic states, 3 runs (54 to 65 atoms): 10 to 330 s each on 16 vCPUs (AMD EPYC, Intel Xeon).", "r²SCAN+rVV10 single point on a slab, with a search for lower electronic states, 2 runs (54 to 65 atoms): 102 to 227 s each on 16 vCPUs (Intel Xeon).", "optB88-vdW single point on a slab, with a search for lower electronic states, 2 runs (54 to 65 atoms): 43 to 75 s each on 16 vCPUs (Intel Xeon).", "RPBE single point on a slab, with a search for lower electronic states, 2 runs (54 to 65 atoms): 21 to 42 s each on 16 vCPUs (AMD EPYC, Intel Xeon).", "rev-vdW-DF2 force constants of an adsorbate by finite differences in the DFT code, 2 runs (65 atoms): 333 to 574 s each on 16 vCPUs (Intel Xeon)."]}